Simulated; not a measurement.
{"formula": "Ti2ReHg", "space_group": "P4/mmm", "property": "electric field gradients and quadrupole couplings", "method": {"name": "r²SCAN", "program": "dft", "known_error": "These runs use's own PAW data, which differ from the ground state's."}, "notes": ["The gradients are for atoms at rest. Vzz is the tensor's principal value of largest size. A coupling is the size of eQVzz/h, for the isotope's tabulated quadrupole moment Q (Stone, IAEA, INDC(NDS)-0833, 2021).", "Spin–orbit coupling is left out, which can move the gradients at and beside Re and Hg. In our tests it moved some heavy elements' by next to nothing, and Bi's in Bi₂Se₃ by over half.", "We haven't compared a gradient at Hg with measurement, so the known error doesn't cover it."], "caution": "Some of these results are doubtful; see the notes after them.", "values": {"sites": {"Ti": {"Vzz_1e21_V_per_m2": 0.57, "asymmetry": 0.0, "isotope": "49Ti", "quadrupole_coupling_size_MHz": 3.42, "highest_NQR_line_MHz": 0.733}, "Re": {"Vzz_1e21_V_per_m2": 24.8, "asymmetry": 0.0, "isotope": "187Re", "quadrupole_coupling_size_MHz": 1162, "highest_NQR_line_MHz": 349}, "Hg": {"Vzz_1e21_V_per_m2": -4.14, "asymmetry": 0.0, "Vzz_axis": "along c", "isotope": "201Hg", "quadrupole_coupling_size_MHz": 38.8, "highest_NQR_line_MHz": 19.4}}}, "structure": {"cell": {"a": 3.184, "c": 6.592}, "sites": [["Ti", "2g", 0, 0, 0.2189], ["Re", "1c", 0.5, 0.5, 0], ["Hg", "1d", 0.5, 0.5, 0.5]], "relaxed_in": "r²SCAN", "starting_structure": "a calculated one from the Alexandria database"}, "ground_state": {"method": "r²SCAN", "program": "dft", "energy_above_hull_meV_per_atom": 0, "magnetic_order": "none"}, "notes_on_the_results": {"notes": ["At Ti and Re, a coarser mesh of k-points may change the gradient by up to a quarter, or by 0.04 × 10²¹ V/m² where it is small."]}, "run_times": {"this_property": ["r²SCAN single point with electric field gradients (4 atoms, 14,872 k-points): 69 s on 4 vCPUs (Intel Xeon).", "r²SCAN single point with electric field gradients on a coarser k-mesh as a check (4 atoms, 5,776 k-points): 79 s on 4 vCPUs (Intel Xeon).", "Together these used 9.9 vCPU-minutes."]}}